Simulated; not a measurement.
{"formula": "Y2Ag", "space_group": "P4/mmm", "property": "relaxed structure and formation energy", "method": {"name": "r²SCAN", "program": "dft", "known_error": "On alloys and other crystals with few anions or none in our tests, it missed measured formation enthalpies by 0.05 eV per atom and volumes by 1.5% on average. Its competing phases and elements may have used any of our builds. Put on one zero, their energies agreed within 0.13 meV per atom in nine of ten, but about one magnetic run in fifty ended in another state."}, "notes": ["A learned potential took the relaxation's first steps, and DFT finished it. No distortion of lower symmetry was looked for, except any that an order of spins or orbitals brings, so the crystal may be unstable against one.", "The hull is built from a list of measured and predicted phases of these elements, in the same method. Most of those were relaxed by a learned potential and then loosely by DFT, which in a few left the potential's cell as it was.", "In our tests the cohesive energies of 22 transition metals missed by 0.4 eV per atom on average, and a compound carries its elements' errors in proportion.", "The states at the Fermi level are averaged over about 0.1 eV.", "A label such as Y1 counts that element's sites, in the structure's order.", "The formation energy is relative to hcp Y (ferromagnetic in r²SCAN, unlike the real metal; the moments lower that metal by about 40 meV per Y atom) and fcc Ag.", "r²SCAN can give a metal moments that are too large, or that the real one lacks, and can choose the wrong order."], "structure": {"cell": {"a": 3.637, "c": 12.376}, "sites": [["Y", "1a", 0, 0, 0], ["Y", "1d", 0.5, 0.5, 0.5], ["Y", "2g", 0, 0, 0.2912], ["Ag", "2h", 0.5, 0.5, 0.1484]], "relaxed_in": "r²SCAN", "before_relaxation": {"source": "a calculated one from the Alexandria database", "space_group": "P4/mmm", "cell": {"a": 3.632, "c": 12.33}, "sites": [["Y", "1a", 0, 0, 0], ["Y", "1d", 0.5, 0.5, 0.5], ["Y", "2g", 0, 0, 0.2972], ["Ag", "2h", 0.5, 0.5, 0.1487]]}}, "values": {"formation_energy_eV_per_atom": -0.192, "energy_above_hull_meV_per_atom": 29, "cohesive_energy_eV_per_atom": 3.9, "band_gap_eV": 0.0, "states_at_fermi_level_per_eV_per_atom": 0.73, "unenhanced_sommerfeld_coefficient_mJ_per_K2_per_mol_of_atoms": 1.73, "density_g_per_cm3": 5.8, "volume_Å3_per_atom": 27.29, "magnetic_order": "antiferromagnetic", "kind_of_order_is_decided_in_this_method": true, "net_moment_μB_per_formula_unit": 0.0, "dimensions_of_bonding": 3, "is_polar": false, "nearest_neighbours_Å": {"Y–Ag": 3.12, "Y–Y": 3.6}, "neighbours": {"Y1": "8 Ag at 3.16 Å and 6 Y (2 at 3.60 and 4 at 3.64 Å)", "Y2": "12 Y (4 at 3.64 and 8 at 3.65 Å) [cuboctahedron]", "Y3": "4 Ag at 3.12 Å and 9 Y (1 at 3.60, 4 at 3.64 and 4 at 3.65 Å)", "Ag": "8 Y (4 at 3.12 and 4 at 3.16 Å) and 5 Ag (4 at 3.64 and 1 at 3.67 Å)"}, "lowest_mixture_of_other_formulas": [{"formula": "YAg", "space_group": "Pm-3m", "share_of_atoms": 0.667, "formation_energy_eV_per_atom": -0.323, "structure_is_from": "the Materials Project"}, {"formula": "Y", "share_of_atoms": 0.333}], "energy_above_that_mixture_meV_per_atom": 24}, "notes_on_the_results": {"notes": ["The crystal lies 29 meV per atom above another structure of this formula, one built by analogy with a form of Y₂Au, in space group Pnma. That structure has a formation energy of −0.221 eV per atom and 27.1 Å³ per atom, and is listed with 12 atoms in its primitive cell. On its own mesh of k-points, that structure's gap is zero in r²SCAN."]}, "run_times": {"relaxation_and_ground_state": ["The learned potential PET-MAD, first guess at the structure, which DFT may not use (6 atoms): 9 s on 4 vCPUs (AMD EPYC).", "r²SCAN single point, 5 runs: from 10 s (6 atoms, 256 k-points, light settings) to 93 s (12 atoms, 128 k-points, spin-polarised, light settings) on 4 vCPUs (Intel Xeon), summing to 4.0 min.", "r²SCAN single point, 2 runs (12 atoms, spin-polarised): 13 s (128 k-points, light settings) and 25 s (256 k-points) on 16 vCPUs (AMD EPYC).", "r²SCAN relaxation, 2 runs (spin-polarised, 4 steps): 10 s (6 atoms, 256 k-points) and 16 s (12 atoms, 128 k-points) on 16 vCPUs (AMD EPYC).", "r²SCAN single point, 2 runs (12 atoms, 128 k-points, spin-polarised, light settings): 73 to 77 s each on 4 vCPUs (Intel Xeon).", "r²SCAN single point (12 atoms, 128 k-points, spin-polarised, light settings): 23 s on 16 vCPUs (AMD EPYC).", "r²SCAN single point with band energies (12 atoms, 256 k-points, bands at 96 k-points, spin-polarised): 24 s on 16 vCPUs (AMD EPYC).", "Together these used 56 vCPU-minutes."]}}